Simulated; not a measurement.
{"formula": "Li3YI6", "space_group": "C2", "property": "Bader charges", "method": {"name": "r²SCAN+rVV10, with Bader's analysis of the density", "program": "our DFT code", "known_error": "In our tests on over 100 crystals, our DFT code's and VASP's mean charges of an element differed by 0.01 e in the median, and by about 0.3 e at most, in perchlorates, where our DFT code's match a calculation with all the electrons."}, "notes": ["A Bader charge is not an oxidation state: in a salt it's usually smaller, and in an alloy it also counts how the atoms share the space.", "Our own script averages the atoms' charges, and gives any maximum of the density on a bond between two like atoms of a non-metal or metalloid to those atoms.", "The values leave out spin–orbit coupling.", "The remaining notes are on the crystal's structure and ground state.", "The gap of a halide in r²SCAN+rVV10 is typically 25 to 35% too narrow, by our tests.", "With spin–orbit coupling a gap in r²SCAN+rVV10 is usually too narrow, so it needn't be nearer the real one than the gap without."], "structure": {"cell": {"a": 7.382, "b": 12.784, "c": 7.378, "beta": 109.32}, "sites": [["Li", "2a", 0, 0, 0], ["Li", "2a", 0, 0.3427, 0], ["Li", "2b", 0, 0.5134, 0.5], ["Y", "2a", 0, 0.6699, 0], ["I", "4c", 0.2446, 0.5015, 0.254], ["I", "4c", 0.2447, 0.166, 0.2462], ["I", "4c", 0.2513, 0.8383, 0.2441]], "relaxed_in": "r²SCAN+rVV10", "starting_structure": "a calculated one, made by putting other elements into a structure from the Materials Project or the Crystallography Open Database and relaxing it with the learned potential PET-OMat"}, "values": {"mean_charges_e": {"Li": 0.91, "Y": 1.98, "I": -0.79}, "mean_basin_volumes_Å3": {"Li": 4.2, "Y": 15.7, "I": 49.8}}, "ground_state": {"method": "r²SCAN+rVV10", "program": "our DFT code", "energy_above_hull_meV_per_atom": 2, "magnetic_order": "none"}, "run_times": {"this_property": ["Our DFT code, r²SCAN+rVV10 single point with Bader charges (10 atoms, 5×5×5 k-mesh): 10 s on 16 vCPUs (AMD EPYC)."]}}